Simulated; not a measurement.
{"formula": "Tm2ZnS4", "space_group": "Pnma", "property": "the gap and the moments in HISS, a hybrid with two range separations", "method": {"name": "a middle-range hybrid, starting from the crystal as relaxed in r²SCAN", "program": "dft", "run_in": "HISS", "in_general": "HISS has exact exchange only at middle range (Lucero et al., 2012). Spin–orbit coupling and zero-point motion are left out. Allowing for those, in our tests it usually beat HSE06 in main-group semiconductors above 1.5 eV (tetrahedral ones mostly within 0.3), copper and silver halides, and wide-gap ionic crystals, though there it stays too narrow. Narrower gaps were too wide, and transition-metal oxides' by up to 3 eV. The DFT code gives the levels and the moments, and our own scripts find the band edges among them.", "caveats": ["The 4f electrons of Tm are held in the core, so these bands lack their levels, some of which may really lie inside a gap.", "The authors of HISS fitted its three parameters partly to the band gaps of a small set of solids, and this crystal may have been among them.", "Our PAW files hold the 4f electrons of Tm in the core, as those of a trivalent ion, so its 4f moments and levels are left out unless a method treats that shell by name."]}, "notes": ["The DFT code calculated the crystal as relaxed in r²SCAN, with no atom moved, in HISS, which has exact exchange only at middle range, on PBE: at most 36%, where two electrons are 0.8 Å apart, and none where they meet or are far apart.", "The 4f electrons of Tm are held in the core, so these bands lack their levels, some of which may really lie inside a gap."], "values": {"band_gap_by_HISS_in_eV": 3.83, "excess_of_the_least_direct_gap_over_the_band_gap_by_HISS_in_eV": 0}, "structure": {"cell": {"a": 13.311, "b": 7.748, "c": 6.253}, "sites": [["Tm", "4a", 0, 0, 0], ["Tm", "4c", 0.2345, 0.25, 0.4962], ["Zn", "4c", 0.4084, 0.25, 0.912], ["S", "4c", 0.0707, 0.25, 0.7442], ["S", "4c", 0.4099, 0.25, 0.2761], ["S", "8d", 0.1681, 0.5121, 0.2436]], "relaxed_in": "r²SCAN", "starting_structure": "a measured one from the Crystallography Open Database"}, "notes_on_the_results": {"notes": ["Band gap (HISS): 3.83 eV, direct, at Γ. r²SCAN's own gap is 2.78 eV, and direct."]}, "run_times": {"this_calculation": ["HISS single point with band energies (28 atoms, 18 k-points, bands at 5 k-points): 6.3 min on 32 vCPUs (AMD EPYC)."]}}